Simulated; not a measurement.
{"formula": "Mg5AuZn4", "space_group": "P4/mmm", "property": "plasma frequency and Fermi velocity", "method": {"name": "r²SCAN", "program": "The DFT code and BoltzTraP2 26.3.1", "known_error": "In our tests on 28 metals, its plasma frequencies missed the measured ones by 13% in the median and were mostly too high, most of all in the magnets Fe and FeSn, at 1.7 and 2.6 times the measured."}, "notes": ["BoltzTraP2 interpolated the bands from 5166 irreducible k-points. The sums over the Fermi surface are at 300 K, without spin–orbit coupling. The plasma frequency is Drude's, unscreened. All electrons are taken to have one mean free path λ, which isn't calculated. Correlations that make electrons heavier are left out."], "values": {"plasma_frequency_eV": 7.81, "rms_fermi_velocity_1e5_m_per_s": 11.8, "resistivity_times_mean_free_path_1e-16_ohm_m2": 10.0, "lowest_plasma_frequency_eV": 7.51, "highest_plasma_frequency_eV": 7.96, "resistivity_times_mean_free_path_along_best_axis_1e-16_ohm_m2": 9.57, "resistivity_times_mean_free_path_along_worst_axis_1e-16_ohm_m2": 11.0}, "structure": {"cell": {"a": 3.305, "c": 15.928}, "sites": [["Mg", "1a", 0, 0, 0], ["Mg", "2g", 0, 0, 0.2001], ["Mg", "2g", 0, 0, 0.4019], ["Au", "1d", 0.5, 0.5, 0.5], ["Zn", "2h", 0.5, 0.5, 0.0998], ["Zn", "2h", 0.5, 0.5, 0.3001]], "relaxed_in": "r²SCAN", "starting_structure": "a calculated one from the Alexandria database"}, "ground_state": {"method": "r²SCAN", "program": "dft", "energy_above_hull_meV_per_atom": 90, "magnetic_order": "none"}, "notes_on_the_results": {"notes": ["The plasma frequency is 7.96 eV in the ab plane and 7.51 along c, with a root mean square of 7.81. On their own k-mesh, these sums have 0.29 states per eV and atom at the Fermi level.", "The resistivity times λ is 9.57 × 10⁻¹⁶ Ω m² in the ab plane and 11.0 along c, with a harmonic mean of 10.0."]}, "run_times": {"this_property": ["r²SCAN single point with band energies (10 atoms, 288 k-points, bands at 56 k-points): 21 s on 4 vCPUs (Intel Xeon).", "r²SCAN single point with band energies, 14 runs (10 atoms, 288 k-points): from 12 s (bands at 128 k-points) to 40 s (bands at 945 k-points) on 16 vCPUs (Intel Xeon), summing to 5.5 min.", "BoltzTraP2, band interpolation and Boltzmann transport, 5 runs (10 atoms, 7 bands): from 13 s (128 irreducible k-points) to 37 s (1,890 irreducible k-points) on 4 vCPUs (Intel Xeon), summing to 1.7 min.", "BoltzTraP2, band interpolation and Boltzmann transport (10 atoms, 7 bands, 5,166 irreducible k-points): 2.2 min on 32 vCPUs (AMD EPYC).", "Together these used 2.8 vCPU-hours."]}}